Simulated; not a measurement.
{"material": "amorphous LaNbO₄ on GaN", "family": "amorphous insulators on GaN and silicon carbide", "design": {"channel": "GaN", "host": "Nb", "guest": "La", "share": 0.5, "nitrogen": 0}, "what": "one periodic stack of amorphous LaNbO₄ and GaN(0001), with two interfaces", "formula": "Ga120La17Nb17H18N120O77", "method": "Quenched from the melt with the learned potential PET-MAD, and partly relaxed in r²SCAN with the channel's inner planes held. The barriers use this stack's line-up, HSE06 edges for the channel, and dielectric-dependent PBE0 edges for the vibrating glass. The channel is two mirrored halves, whose backs are capped with hydrogen and face each other across a gap.", "check_against_measurements": {"summary": "Barriers for holes were compared with 18 photoemission values from three groups, mostly of simple oxides on GaN. A change of insulator within one group's values was 0.63 eV off, against 1.03 eV for predicting no change, but among the metal oxides alone it was hardly better than predicting no change. Barriers for electrons failed the same check (1.6 eV off, no better than no change), and oxynitrides, the interface's own dipole and the other properties are unchecked.", "properties": {"barrier for holes": {"bar": "missed, with an error in a change of 0.63 eV, where 0.5 was allowed and predicting no change gives 1.03", "least_change_taken_as_resolved": "0.65 eV"}}, "failed": {"barrier for electrons": "an error in a change of 1.63 eV, against a bar of 0.50 and 1.60 for predicting no change"}}, "known_limit": "Against 12 measured cases on GaN and SiC, ten of this method's conduction edges were within about 0.8 eV, as often high as low. MgO's was about 3 eV too low, and that of an oxide of Al and Ti 1.5 eV too high. So a change in the barrier for electrons between insulators was no better than predicting none.", "caveats": ["By our own rule, a cell is partly crystallised if its cations' strongest Bragg peak is over half a perfect crystal's. Glassy ones have 0.15 to 0.4 of it, and some lie between.", "The hybrid's gaps of these glasses can miss those of real films by about 2 eV either way. Silica's is 9.9 eV against a measured 8.9 (Afanas'ev and Stesmans, 2000), and MgO's barriers on GaN are 2.3 eV for holes and 0.1 for electrons, against a measured 1.2 and 2.8 (Supardan and colleagues, 2019)."], "against_photoemission": "This very pair wasn't compared. In the check's La₂O₃ on GaN, the barrier for holes is 0.97 eV below one group's measured value. This design may miss by another amount.", "quench_ps": 13.8, "partly_crystallised": false, "strongest_bragg_peak_of_the_cations": 0.245, "barriers_ev": {"electrons": 1.413, "holes": 0.792}, "r2scan_gap_at_one_k_point_ev": 2.43, "largest_force_left_ev_angstrom": 0.096, "structure_from_learned_potential": {"lattice_angstrom": [[9.567, 5.524, 0.0], [-9.567, 5.524, 0.0], [0.0, 0.0, 47.904]], "sites_fractional": [["Ga", 0.0021, 0.503, 0.5839], ["Ga", 0.167, 0.8365, 0.5852], ["Ga", 0.9988, 0.9989, 0.5854], ["Ga", 0.1662, 0.3344, 0.5838], ["Ga", 0.3321, 0.6672, 0.5838], ["Ga", 0.3334, 0.1686, 0.5841], ["Ga", 0.4978, 0.5006, 0.5846], ["Ga", 0.6612, 0.8301, 0.5872], ["Ga", 0.4964, 0.9948, 0.586], ["Ga", 0.669, 0.3392, 0.5846], ["Ga", 0.8326, 0.6671, 0.5882], ["Ga", 0.8322, 0.1681, 0.584], ["N", 0.167, 0.6693, 0.5715], ["N", 0.3351, 0.0027, 0.5723], ["N", 0.1636, 0.1654, 0.5717], ["N", 0.3321, 0.4996, 0.5717], ["N", 0.5006, 0.8333, 0.5714], ["N", 0.5001, 0.3349, 0.5718], ["N", 0.6672, 0.6675, 0.5731], ["N", 0.8303, 0.9983, 0.5737], ["N", 0.6634, 0.167, 0.5731], ["N", 0.836, 0.5049, 0.5723], ["N", 0.9957, 0.8323, 0.5728], ["N", 0.9994, 0.3342, 0.5713], ["Ga", 0.1669, 0.6673, 0.531], ["Ga", 0.3338, 0.0001, 0.5314], ["Ga", 0.1659, 0.166, 0.531], ["Ga", 0.3335, 0.5001, 0.5309], ["Ga", 0.5008, 0.8337, 0.5312], ["Ga", 0.5, 0.3336, 0.5311], ["Ga", 0.6676, 0.6674, 0.532], ["Ga", 0.8327, 0.999, 0.5318], ["Ga", 0.6656, 0.1664, 0.5316], ["Ga", 0.8339, 0.5015, 0.5314], ["Ga", 0.9988, 0.8325, 0.5318], ["Ga", 0.0, 0.3336, 0.5308], ["N", 0.0, 0.5, 0.5181], ["N", 0.1667, 0.8333, 0.5181], ["N", 0.0, 0.0, 0.5181], ["N", 0.1667, 0.3333, 0.5181], ["N", 0.3333, 0.6667, 0.5181], ["N", 0.3333, 0.1667, 0.5181], ["N", 0.5, 0.5, 0.5181], ["N", 0.6667, 0.8333, 0.5181], ["N", 0.5, 0.0, 0.5181], ["N", 0.6667, 0.3333, 0.5181], ["N", 0.8333, 0.6667, 0.5181], ["N", 0.8333, 0.1667, 0.5181], ["Ga", 0.0, 0.5, 0.4773], ["Ga", 0.1667, 0.8333, 0.4773], ["Ga", 0.0, 0.0, 0.4773], ["Ga", 0.1667, 0.3333, 0.4773], ["Ga", 0.3333, 0.6667, 0.4773], ["Ga", 0.3333, 0.1667, 0.4773], ["Ga", 0.5, 0.5, 0.4773], ["Ga", 0.6667, 0.8333, 0.4773], ["Ga", 0.5, 0.0, 0.4773], ["Ga", 0.6667, 0.3333, 0.4773], ["Ga", 0.8333, 0.6667, 0.4773], ["Ga", 0.8333, 0.1667, 0.4773], ["N", 0.1667, 0.6667, 0.4639], ["N", 0.3333, 1.0, 0.4639], ["N", 0.1667, 0.1667, 0.4639], ["N", 0.3333, 0.5, 0.4639], ["N", 0.5, 0.8333, 0.4639], ["N", 0.5, 0.3333, 0.4639], ["N", 0.6667, 0.6667, 0.4639], ["N", 0.8333, 1.0, 0.4639], ["N", 0.6667, 0.1667, 0.4639], ["N", 0.8333, 0.5, 0.4639], ["N", 0.0, 0.8333, 0.4639], ["N", 1.0, 0.3333, 0.4639], ["Ga", 0.1667, 0.6667, 0.4231], ["Ga", 0.3333, 1.0, 0.4231], ["Ga", 0.1667, 0.1667, 0.4231], ["Ga", 0.3333, 0.5, 0.4231], ["Ga", 0.5, 0.8333, 0.4231], ["Ga", 0.5, 0.3333, 0.4231], ["Ga", 0.6667, 0.6667, 0.4231], ["Ga", 0.8333, 1.0, 0.4231], ["Ga", 0.6667, 0.1667, 0.4231], ["Ga", 0.8333, 0.5, 0.4231], ["Ga", 0.0, 0.8333, 0.4231], ["Ga", 1.0, 0.3333, 0.4231], ["N", 0.0, 0.5, 0.4097], ["N", 0.1667, 0.8333, 0.4097], ["N", 0.0, 0.0, 0.4097], ["N", 0.1667, 0.3333, 0.4097], ["N", 0.3333, 0.6667, 0.4097], ["N", 0.3333, 0.1667, 0.4097], ["N", 0.5, 0.5, 0.4097], ["N", 0.6667, 0.8333, 0.4097], ["N", 0.5, 0.0, 0.4097], ["N", 0.6667, 0.3333, 0.4097], ["N", 0.8333, 0.6667, 0.4097], ["N", 0.8333, 0.1667, 0.4097], ["Ga", 0.0, 0.5, 0.3688], ["Ga", 0.1667, 0.8333, 0.3688], ["Ga", 0.0, 0.0, 0.3688], ["Ga", 0.1667, 0.3333, 0.3688], ["Ga", 0.3333, 0.6667, 0.3688], ["Ga", 0.3333, 0.1667, 0.3688], ["Ga", 0.5, 0.5, 0.3688], ["Ga", 0.6667, 0.8333, 0.3688], ["Ga", 0.5, 0.0, 0.3688], ["Ga", 0.6667, 0.3333, 0.3688], ["Ga", 0.8333, 0.6667, 0.3688], ["Ga", 0.8333, 0.1667, 0.3688], ["N", 0.1667, 0.6667, 0.3555], ["N", 0.3333, 1.0, 0.3555], ["N", 0.1667, 0.1667, 0.3555], ["N", 0.3333, 0.5, 0.3555], ["N", 0.5, 0.8333, 0.3555], ["N", 0.5, 0.3333, 0.3555], ["N", 0.6667, 0.6667, 0.3555], ["N", 0.8333, 1.0, 0.3555], ["N", 0.6667, 0.1667, 0.3555], ["N", 0.8333, 0.5, 0.3555], ["N", 0.0, 0.8333, 0.3555], ["N", 1.0, 0.3333, 0.3555], ["H", 0.3333, 1.0, 0.3342], ["H", 0.1667, 0.1667, 0.3342], ["H", 0.3333, 0.5, 0.3342], ["H", 0.5, 0.8333, 0.3342], ["H", 0.6667, 0.6667, 0.3342], ["H", 0.6667, 0.1667, 0.3342], ["H", 0.8333, 0.5, 0.3342], ["H", 0.0, 0.8333, 0.3342], ["H", 1.0, 0.3333, 0.3342], ["Ga", 0.0044, 0.5095, 0.9971], ["Ga", 0.1637, 0.8365, 0.002], ["Ga", 0.9967, 0.9988, 0.0019], ["Ga", 0.1597, 0.3314, 0.0023], ["Ga", 0.3344, 0.6684, 0.0029], ["Ga", 0.3327, 0.1677, 0.9992], ["Ga", 0.4977, 0.5004, 0.0017], ["Ga", 0.6669, 0.8345, 0.0019], ["Ga", 0.4947, 0.9969, 0.9999], ["Ga", 0.6685, 0.3343, 0.9985], ["Ga", 0.8282, 0.6666, 0.9987], ["Ga", 0.8283, 0.1635, 0.9998], ["N", 0.1673, 0.6704, 0.0137], ["N", 0.3336, 0.0034, 0.0136], ["N", 0.1663, 0.1672, 0.0135], ["N", 0.3296, 0.4977, 0.0146], ["N", 0.5006, 0.8355, 0.0143], ["N", 0.4997, 0.333, 0.0124], ["N", 0.6634, 0.666, 0.014], ["N", 0.8332, 0.0024, 0.0143], ["N", 0.6621, 0.1648, 0.0127], ["N", 0.8346, 0.5031, 0.0119], ["N", 0.9937, 0.8303, 0.014], ["N", 0.993, 0.3352, 0.0123], ["Ga", 0.1658, 0.6664, 0.0544], ["Ga", 0.3341, 0.0009, 0.0544], ["Ga", 0.1673, 0.1668, 0.0545], ["Ga", 0.3332, 0.4996, 0.055], ["Ga", 0.5004, 0.8342, 0.0548], ["Ga", 0.5003, 0.3328, 0.0538], ["Ga", 0.6669, 0.6666, 0.0546], ["Ga", 0.8336, 0.0009, 0.0548], ["Ga", 0.666, 0.1666, 0.0538], ["Ga", 0.8339, 0.5007, 0.0532], ["Ga", 0.9985, 0.8321, 0.0545], ["Ga", 0.9982, 0.334, 0.0538], ["N", 0.0, 0.5, 0.0676], ["N", 0.1667, 0.8333, 0.0676], ["N", 0.0, 0.0, 0.0676], ["N", 0.1667, 0.3333, 0.0676], ["N", 0.3333, 0.6667, 0.0676], ["N", 0.3333, 0.1667, 0.0676], ["N", 0.5, 0.5, 0.0676], ["N", 0.6667, 0.8333, 0.0676], ["N", 0.5, 0.0, 0.0676], ["N", 0.6667, 0.3333, 0.0676], ["N", 0.8333, 0.6667, 0.0676], ["N", 0.8333, 0.1667, 0.0676], ["Ga", 0.0, 0.5, 0.1084], ["Ga", 0.1667, 0.8333, 0.1084], ["Ga", 0.0, 0.0, 0.1084], ["Ga", 0.1667, 0.3333, 0.1084], ["Ga", 0.3333, 0.6667, 0.1084], ["Ga", 0.3333, 0.1667, 0.1084], ["Ga", 0.5, 0.5, 0.1084], ["Ga", 0.6667, 0.8333, 0.1084], ["Ga", 0.5, 0.0, 0.1084], ["Ga", 0.6667, 0.3333, 0.1084], ["Ga", 0.8333, 0.6667, 0.1084], ["Ga", 0.8333, 0.1667, 0.1084], ["N", 0.1667, 0.6667, 0.1218], ["N", 0.3333, 1.0, 0.1218], ["N", 0.1667, 0.1667, 0.1218], ["N", 0.3333, 0.5, 0.1218], ["N", 0.5, 0.8333, 0.1218], ["N", 0.5, 0.3333, 0.1218], ["N", 0.6667, 0.6667, 0.1218], ["N", 0.8333, 1.0, 0.1218], ["N", 0.6667, 0.1667, 0.1218], ["N", 0.8333, 0.5, 0.1218], ["N", 0.0, 0.8333, 0.1218], ["N", 1.0, 0.3333, 0.1218], ["Ga", 0.1667, 0.6667, 0.1626], ["Ga", 0.3333, 1.0, 0.1626], ["Ga", 0.1667, 0.1667, 0.1626], ["Ga", 0.3333, 0.5, 0.1626], ["Ga", 0.5, 0.8333, 0.1626], ["Ga", 0.5, 0.3333, 0.1626], ["Ga", 0.6667, 0.6667, 0.1626], ["Ga", 0.8333, 1.0, 0.1626], ["Ga", 0.6667, 0.1667, 0.1626], ["Ga", 0.8333, 0.5, 0.1626], ["Ga", 0.0, 0.8333, 0.1626], ["Ga", 1.0, 0.3333, 0.1626], ["N", 0.0, 0.5, 0.176], ["N", 0.1667, 0.8333, 0.176], ["N", 0.0, 0.0, 0.176], ["N", 0.1667, 0.3333, 0.176], ["N", 0.3333, 0.6667, 0.176], ["N", 0.3333, 0.1667, 0.176], ["N", 0.5, 0.5, 0.176], ["N", 0.6667, 0.8333, 0.176], ["N", 0.5, 0.0, 0.176], ["N", 0.6667, 0.3333, 0.176], ["N", 0.8333, 0.6667, 0.176], ["N", 0.8333, 0.1667, 0.176], ["Ga", 0.0, 0.5, 0.2169], ["Ga", 0.1667, 0.8333, 0.2169], ["Ga", 0.0, 0.0, 0.2169], ["Ga", 0.1667, 0.3333, 0.2169], ["Ga", 0.3333, 0.6667, 0.2169], ["Ga", 0.3333, 0.1667, 0.2169], ["Ga", 0.5, 0.5, 0.2169], ["Ga", 0.6667, 0.8333, 0.2169], ["Ga", 0.5, 0.0, 0.2169], ["Ga", 0.6667, 0.3333, 0.2169], ["Ga", 0.8333, 0.6667, 0.2169], ["Ga", 0.8333, 0.1667, 0.2169], ["N", 0.1667, 0.6667, 0.2302], ["N", 0.3333, 1.0, 0.2302], ["N", 0.1667, 0.1667, 0.2302], ["N", 0.3333, 0.5, 0.2302], ["N", 0.5, 0.8333, 0.2302], ["N", 0.5, 0.3333, 0.2302], ["N", 0.6667, 0.6667, 0.2302], ["N", 0.8333, 1.0, 0.2302], ["N", 0.6667, 0.1667, 0.2302], ["N", 0.8333, 0.5, 0.2302], ["N", 0.0, 0.8333, 0.2302], ["N", 1.0, 0.3333, 0.2302], ["H", 0.3333, 1.0, 0.2515], ["H", 0.1667, 0.1667, 0.2515], ["H", 0.3333, 0.5, 0.2515], ["H", 0.5, 0.8333, 0.2515], ["H", 0.6667, 0.6667, 0.2515], ["H", 0.6667, 0.1667, 0.2515], ["H", 0.8333, 0.5, 0.2515], ["H", 0.0, 0.8333, 0.2515], ["H", 1.0, 0.3333, 0.2515], ["Nb", 0.6397, 0.0009, 0.9392], ["O", 0.7736, 0.4662, 0.9056], ["O", 0.4527, 0.6646, 0.6765], ["O", 0.5697, 0.4001, 0.7325], ["Nb", 0.2937, 0.8804, 0.8501], ["O", 0.4782, 0.804, 0.7227], ["O", 0.0465, 0.3336, 0.7581], ["O", 0.3646, 0.8717, 0.816], ["Nb", 0.1525, 0.0133, 0.9419], ["Nb", 0.0231, 0.5125, 0.7637], ["Nb", 0.1634, 0.2883, 0.8897], ["O", 0.2869, 0.5036, 0.7224], ["O", 0.3167, 0.0553, 0.8581], ["La", 0.5668, 0.6084, 0.7211], ["La", 0.6257, 0.1701, 0.6523], ["O", 0.7939, 0.07, 0.7216], ["O", 0.0084, 0.0091, 0.626], ["O", 0.533, 0.1057, 0.698], ["Nb", 0.1642, 0.165, 0.6431], ["O", 0.7797, 0.78, 0.7366], ["O", 0.3224, 0.7994, 0.6704], ["O", 0.3213, 0.1578, 0.9591], ["O", 0.8094, 0.4698, 0.8436], ["O", 0.1543, 0.893, 0.912], ["La", 0.0711, 0.7028, 0.6551], ["O", 0.6117, 0.8518, 0.9145], ["O", 0.5385, 0.4008, 0.8686], ["O", 0.1163, 0.1604, 0.8596], ["O", 0.1514, 0.3227, 0.623], ["O", 0.2781, 0.5718, 0.9145], ["O", 0.8011, 0.1399, 0.9608], ["O", 0.215, 0.2843, 0.7957], ["La", 0.021, 0.82, 0.7305], ["O", 0.3156, 0.1861, 0.6223], ["O", 0.3526, 0.8041, 0.8783], ["O", 0.9848, 0.8191, 0.6836], ["O", 0.645, 0.8194, 0.6261], ["O", 0.0189, 0.3112, 0.8999], ["O", 0.6605, 0.1361, 0.9152], ["La", 0.9961, 0.2948, 0.711], ["O", 0.1304, 0.5093, 0.6764], ["O", 0.2673, 0.0015, 0.7489], ["La", 0.3641, 0.8301, 0.7679], ["La", 0.9104, 0.6692, 0.8132], ["O", 0.0162, 0.4968, 0.6229], ["O", 0.17, 0.8669, 0.9643], ["O", 0.6132, 0.6057, 0.9107], ["Nb", 0.5999, 0.9963, 0.715], ["O", 0.88, 0.8669, 0.9134], ["O", 0.5419, 0.3346, 0.6694], ["O", 0.6794, 0.6227, 0.6755], ["Nb", 0.7318, 0.5186, 0.8711], ["O", 0.3415, 0.6576, 0.9645], ["O", 0.6794, 0.3664, 0.623], ["La", 0.5381, 0.3617, 0.9288], ["O", 0.329, 0.3696, 0.917], ["O", 0.6324, 0.9538, 0.6737], ["O", 0.4109, 0.2103, 0.7909], ["La", 0.2285, 0.7447, 0.9326], ["O", 0.0305, 0.5415, 0.9588], ["La", 0.3465, 0.2667, 0.8365], ["Nb", 0.2168, 0.1, 0.7752], ["O", 0.6808, 0.8534, 0.9636], ["O", 0.0529, 0.698, 0.7709], ["O", 0.8169, 0.6563, 0.6277], ["O", 0.0331, 0.0121, 0.7553], ["O", 0.222, 0.5725, 0.7749], ["O", 0.1595, 0.8417, 0.6223], ["Nb", 0.3117, 0.4865, 0.9459], ["O", 0.8752, 0.4361, 0.7881], ["O", 0.289, 0.4258, 0.8646], ["O", 0.8155, 0.7068, 0.8595], ["O", 0.2149, 0.1311, 0.677], ["O", 0.935, 0.4614, 0.7298], ["Nb", 0.7298, 0.7575, 0.9343], ["O", 0.0364, 0.2167, 0.6672], ["O", 0.1354, 0.119, 0.9119], ["O", 0.676, 0.3372, 0.9604], ["La", 0.3952, 0.2064, 0.7097], ["O", 0.7931, 0.6762, 0.9608], ["Nb", 0.4734, 0.8004, 0.648], ["O", 0.8424, 0.1962, 0.6228], ["La", 0.8194, 0.8549, 0.6605], ["O", 0.7926, 0.8007, 0.8012], ["O", 0.5012, 0.4965, 0.6236], ["O", 0.5684, 0.0479, 0.7513], ["La", 0.0314, 0.9275, 0.8748], ["O", 0.3497, 0.6781, 0.6218], ["La", 0.8731, 0.3518, 0.9314], ["Nb", 0.6321, 0.491, 0.6458], ["O", 0.8598, 0.316, 0.6718], ["O", 0.5748, 0.8015, 0.7785], ["La", 0.46, 0.6554, 0.8793], ["O", 0.1548, 0.3487, 0.9632], ["O", 0.0993, 0.7752, 0.8488], ["O", 0.2608, 0.2656, 0.7431], ["O", 0.4778, 0.4963, 0.9624], ["La", 0.6309, 0.3344, 0.7719], ["Nb", 0.5976, 0.6637, 0.7985], ["Nb", 0.9879, 0.3371, 0.6441], ["O", 0.1982, 0.7124, 0.7224], ["La", 0.8134, 0.9638, 0.7663], ["O", 0.0074, 0.9966, 0.9635], ["Nb", 0.2525, 0.4057, 0.7657], ["Nb", 0.2826, 0.6424, 0.6986], ["O", 0.4807, 0.9628, 0.9603], ["O", 0.451, 0.5286, 0.7703], ["O", 0.5006, 0.9736, 0.6245], ["O", 0.5124, 0.6404, 0.8318], ["O", 0.6646, 0.5278, 0.7971], ["O", 0.1433, 0.9975, 0.8062]]}, "structure_after_r2scan": {"lattice_angstrom": [[9.567, 5.524, 0.0], [-9.567, 5.524, 0.0], [0.0, 0.0, 47.904]], "sites_fractional": [["Ga", 0.0049, 0.5035, 0.5847], ["Ga", 0.1691, 0.8374, 0.5855], ["Ga", 0.0013, 0.9995, 0.5858], ["Ga", 0.1688, 0.3341, 0.5839], ["Ga", 0.3349, 0.6685, 0.5847], ["Ga", 0.3358, 0.169, 0.5843], ["Ga", 0.5002, 0.5007, 0.585], ["Ga", 0.6645, 0.8306, 0.5872], ["Ga", 0.4998, 0.9955, 0.5867], ["Ga", 0.6714, 0.3386, 0.5846], ["Ga", 0.8342, 0.6668, 0.588], ["Ga", 0.8361, 0.1697, 0.5849], ["N", 0.1695, 0.67, 0.5718], ["N", 0.3382, 0.0033, 0.5724], ["N", 0.1658, 0.1653, 0.5716], ["N", 0.3348, 0.5008, 0.572], ["N", 0.503, 0.8338, 0.5717], ["N", 0.5029, 0.3355, 0.5718], ["N", 0.6687, 0.6673, 0.5729], ["N", 0.8332, 0.9997, 0.5738], ["N", 0.6669, 0.1673, 0.5731], ["N", 0.8387, 0.5048, 0.5723], ["N", 0.9976, 0.8328, 0.5727], ["N", 0.0023, 0.3354, 0.5714], ["Ga", 0.1672, 0.6673, 0.5314], ["Ga", 0.3344, 0.0002, 0.5317], ["Ga", 0.1661, 0.166, 0.5311], ["Ga", 0.3338, 0.5004, 0.5313], ["Ga", 0.5009, 0.8338, 0.5315], ["Ga", 0.5004, 0.3338, 0.5313], ["Ga", 0.6676, 0.6673, 0.5321], ["Ga", 0.833, 0.9993, 0.5322], ["Ga", 0.666, 0.1663, 0.5319], ["Ga", 0.8344, 0.5016, 0.5317], ["Ga", 0.999, 0.8327, 0.532], ["Ga", 0.0002, 0.3338, 0.5311], ["N", 0.0, 0.5, 0.5181], ["N", 0.1667, 0.8333, 0.5181], ["N", 0.0, 0.0, 0.5181], ["N", 0.1667, 0.3333, 0.5181], ["N", 0.3333, 0.6667, 0.5181], ["N", 0.3333, 0.1667, 0.5181], ["N", 0.5, 0.5, 0.5181], ["N", 0.6667, 0.8333, 0.5181], ["N", 0.5, 0.0, 0.5181], ["N", 0.6667, 0.3333, 0.5181], ["N", 0.8333, 0.6667, 0.5181], ["N", 0.8333, 0.1667, 0.5181], ["Ga", 0.0, 0.5, 0.4773], ["Ga", 0.1667, 0.8333, 0.4773], ["Ga", 0.0, 0.0, 0.4773], ["Ga", 0.1667, 0.3333, 0.4773], ["Ga", 0.3333, 0.6667, 0.4773], ["Ga", 0.3333, 0.1667, 0.4773], ["Ga", 0.5, 0.5, 0.4773], ["Ga", 0.6667, 0.8333, 0.4773], ["Ga", 0.5, 0.0, 0.4773], ["Ga", 0.6667, 0.3333, 0.4773], ["Ga", 0.8333, 0.6667, 0.4773], ["Ga", 0.8333, 0.1667, 0.4773], ["N", 0.1667, 0.6667, 0.4639], ["N", 0.3333, 1.0, 0.4639], ["N", 0.1667, 0.1667, 0.4639], ["N", 0.3333, 0.5, 0.4639], ["N", 0.5, 0.8333, 0.4639], ["N", 0.5, 0.3333, 0.4639], ["N", 0.6667, 0.6667, 0.4639], ["N", 0.8333, 1.0, 0.4639], ["N", 0.6667, 0.1667, 0.4639], ["N", 0.8333, 0.5, 0.4639], ["N", 0.0, 0.8333, 0.4639], ["N", 1.0, 0.3333, 0.4639], ["Ga", 0.1667, 0.6667, 0.4231], ["Ga", 0.3333, 1.0, 0.4231], ["Ga", 0.1667, 0.1667, 0.4231], ["Ga", 0.3333, 0.5, 0.4231], ["Ga", 0.5, 0.8333, 0.4231], ["Ga", 0.5, 0.3333, 0.4231], ["Ga", 0.6667, 0.6667, 0.4231], ["Ga", 0.8333, 1.0, 0.4231], ["Ga", 0.6667, 0.1667, 0.4231], ["Ga", 0.8333, 0.5, 0.4231], ["Ga", 0.0, 0.8333, 0.4231], ["Ga", 1.0, 0.3333, 0.4231], ["N", 0.0, 0.5, 0.4097], ["N", 0.1667, 0.8333, 0.4097], ["N", 0.0, 0.0, 0.4097], ["N", 0.1667, 0.3333, 0.4097], ["N", 0.3333, 0.6667, 0.4097], ["N", 0.3333, 0.1667, 0.4097], ["N", 0.5, 0.5, 0.4097], ["N", 0.6667, 0.8333, 0.4097], ["N", 0.5, 0.0, 0.4097], ["N", 0.6667, 0.3333, 0.4097], ["N", 0.8333, 0.6667, 0.4097], ["N", 0.8333, 0.1667, 0.4097], ["Ga", 0.0, 0.5, 0.3688], ["Ga", 0.1667, 0.8333, 0.3688], ["Ga", 0.0, 0.0, 0.3688], ["Ga", 0.1667, 0.3333, 0.3688], ["Ga", 0.3333, 0.6667, 0.3688], ["Ga", 0.3333, 0.1667, 0.3688], ["Ga", 0.5, 0.5, 0.3688], ["Ga", 0.6667, 0.8333, 0.3688], ["Ga", 0.5, 0.0, 0.3688], ["Ga", 0.6667, 0.3333, 0.3688], ["Ga", 0.8333, 0.6667, 0.3688], ["Ga", 0.8333, 0.1667, 0.3688], ["N", 0.1667, 0.6667, 0.3555], ["N", 0.3333, 1.0, 0.3555], ["N", 0.1667, 0.1667, 0.3555], ["N", 0.3333, 0.5, 0.3555], ["N", 0.5, 0.8333, 0.3555], ["N", 0.5, 0.3333, 0.3555], ["N", 0.6667, 0.6667, 0.3555], ["N", 0.8333, 1.0, 0.3555], ["N", 0.6667, 0.1667, 0.3555], ["N", 0.8333, 0.5, 0.3555], ["N", 0.0, 0.8333, 0.3555], ["N", 1.0, 0.3333, 0.3555], ["H", 0.3333, 1.0, 0.3342], ["H", 0.1667, 0.1667, 0.3342], ["H", 0.3333, 0.5, 0.3342], ["H", 0.5, 0.8333, 0.3342], ["H", 0.6667, 0.6667, 0.3342], ["H", 0.6667, 0.1667, 0.3342], ["H", 0.8333, 0.5, 0.3342], ["H", 0.0, 0.8333, 0.3342], ["H", 1.0, 0.3333, 0.3342], ["Ga", 0.0045, 0.5067, 0.9968], ["Ga", 0.1646, 0.8344, 0.0019], ["Ga", 0.9983, 0.9972, 0.0018], ["Ga", 0.1605, 0.3295, 0.002], ["Ga", 0.3355, 0.666, 0.0025], ["Ga", 0.3334, 0.1653, 0.9989], ["Ga", 0.4985, 0.4983, 0.0011], ["Ga", 0.6687, 0.8324, 0.0017], ["Ga", 0.496, 0.9948, 0.9995], ["Ga", 0.6692, 0.3319, 0.9982], ["Ga", 0.8292, 0.6646, 0.9987], ["Ga", 0.8287, 0.1606, 0.9999], ["N", 0.1682, 0.6681, 0.0136], ["N", 0.3349, 0.0016, 0.0135], ["N", 0.1677, 0.1657, 0.0135], ["N", 0.3306, 0.4956, 0.0145], ["N", 0.5019, 0.8334, 0.0142], ["N", 0.5005, 0.3311, 0.0123], ["N", 0.664, 0.6637, 0.0139], ["N", 0.8347, 0.0002, 0.0144], ["N", 0.6628, 0.1624, 0.0128], ["N", 0.8352, 0.5009, 0.0119], ["N", 0.9948, 0.8286, 0.0141], ["N", 0.9939, 0.333, 0.0124], ["Ga", 0.1659, 0.6661, 0.0542], ["Ga", 0.3343, 0.0008, 0.0542], ["Ga", 0.1675, 0.1666, 0.0543], ["Ga", 0.3333, 0.4994, 0.0548], ["Ga", 0.5005, 0.834, 0.0546], ["Ga", 0.5003, 0.3326, 0.0535], ["Ga", 0.6668, 0.6662, 0.0544], ["Ga", 0.8337, 0.0006, 0.0547], ["Ga", 0.6659, 0.1662, 0.0536], ["Ga", 0.834, 0.5004, 0.053], ["Ga", 0.9985, 0.8319, 0.0544], ["Ga", 0.9984, 0.3338, 0.0536], ["N", 0.0, 0.5, 0.0676], ["N", 0.1667, 0.8333, 0.0676], ["N", 0.0, 0.0, 0.0676], ["N", 0.1667, 0.3333, 0.0676], ["N", 0.3333, 0.6667, 0.0676], ["N", 0.3333, 0.1667, 0.0676], ["N", 0.5, 0.5, 0.0676], ["N", 0.6667, 0.8333, 0.0676], ["N", 0.5, 0.0, 0.0676], ["N", 0.6667, 0.3333, 0.0676], ["N", 0.8333, 0.6667, 0.0676], ["N", 0.8333, 0.1667, 0.0676], ["Ga", 0.0, 0.5, 0.1084], ["Ga", 0.1667, 0.8333, 0.1084], ["Ga", 0.0, 0.0, 0.1084], ["Ga", 0.1667, 0.3333, 0.1084], ["Ga", 0.3333, 0.6667, 0.1084], ["Ga", 0.3333, 0.1667, 0.1084], ["Ga", 0.5, 0.5, 0.1084], ["Ga", 0.6667, 0.8333, 0.1084], ["Ga", 0.5, 0.0, 0.1084], ["Ga", 0.6667, 0.3333, 0.1084], ["Ga", 0.8333, 0.6667, 0.1084], ["Ga", 0.8333, 0.1667, 0.1084], ["N", 0.1667, 0.6667, 0.1218], ["N", 0.3333, 1.0, 0.1218], ["N", 0.1667, 0.1667, 0.1218], ["N", 0.3333, 0.5, 0.1218], ["N", 0.5, 0.8333, 0.1218], ["N", 0.5, 0.3333, 0.1218], ["N", 0.6667, 0.6667, 0.1218], ["N", 0.8333, 1.0, 0.1218], ["N", 0.6667, 0.1667, 0.1218], ["N", 0.8333, 0.5, 0.1218], ["N", 0.0, 0.8333, 0.1218], ["N", 1.0, 0.3333, 0.1218], ["Ga", 0.1667, 0.6667, 0.1626], ["Ga", 0.3333, 1.0, 0.1626], ["Ga", 0.1667, 0.1667, 0.1626], ["Ga", 0.3333, 0.5, 0.1626], ["Ga", 0.5, 0.8333, 0.1626], ["Ga", 0.5, 0.3333, 0.1626], ["Ga", 0.6667, 0.6667, 0.1626], ["Ga", 0.8333, 1.0, 0.1626], ["Ga", 0.6667, 0.1667, 0.1626], ["Ga", 0.8333, 0.5, 0.1626], ["Ga", 0.0, 0.8333, 0.1626], ["Ga", 1.0, 0.3333, 0.1626], ["N", 0.0, 0.5, 0.176], ["N", 0.1667, 0.8333, 0.176], ["N", 0.0, 0.0, 0.176], ["N", 0.1667, 0.3333, 0.176], ["N", 0.3333, 0.6667, 0.176], ["N", 0.3333, 0.1667, 0.176], ["N", 0.5, 0.5, 0.176], ["N", 0.6667, 0.8333, 0.176], ["N", 0.5, 0.0, 0.176], ["N", 0.6667, 0.3333, 0.176], ["N", 0.8333, 0.6667, 0.176], ["N", 0.8333, 0.1667, 0.176], ["Ga", 0.0, 0.5, 0.2169], ["Ga", 0.1667, 0.8333, 0.2169], ["Ga", 0.0, 0.0, 0.2169], ["Ga", 0.1667, 0.3333, 0.2169], ["Ga", 0.3333, 0.6667, 0.2169], ["Ga", 0.3333, 0.1667, 0.2169], ["Ga", 0.5, 0.5, 0.2169], ["Ga", 0.6667, 0.8333, 0.2169], ["Ga", 0.5, 0.0, 0.2169], ["Ga", 0.6667, 0.3333, 0.2169], ["Ga", 0.8333, 0.6667, 0.2169], ["Ga", 0.8333, 0.1667, 0.2169], ["N", 0.1667, 0.6667, 0.2302], ["N", 0.3333, 1.0, 0.2302], ["N", 0.1667, 0.1667, 0.2302], ["N", 0.3333, 0.5, 0.2302], ["N", 0.5, 0.8333, 0.2302], ["N", 0.5, 0.3333, 0.2302], ["N", 0.6667, 0.6667, 0.2302], ["N", 0.8333, 1.0, 0.2302], ["N", 0.6667, 0.1667, 0.2302], ["N", 0.8333, 0.5, 0.2302], ["N", 0.0, 0.8333, 0.2302], ["N", 1.0, 0.3333, 0.2302], ["H", 0.3333, 1.0, 0.2515], ["H", 0.1667, 0.1667, 0.2515], ["H", 0.3333, 0.5, 0.2515], ["H", 0.5, 0.8333, 0.2515], ["H", 0.6667, 0.6667, 0.2515], ["H", 0.6667, 0.1667, 0.2515], ["H", 0.8333, 0.5, 0.2515], ["H", 0.0, 0.8333, 0.2515], ["H", 1.0, 0.3333, 0.2515], ["Nb", 0.6417, 0.9887, 0.9395], ["O", 0.774, 0.4496, 0.9052], ["O", 0.4675, 0.665, 0.6758], ["O", 0.5811, 0.392, 0.7319], ["Nb", 0.3082, 0.8768, 0.8501], ["O", 0.4961, 0.803, 0.7228], ["O", 0.0631, 0.3357, 0.7588], ["O", 0.386, 0.8793, 0.8161], ["Nb", 0.1536, 0.0067, 0.9416], ["Nb", 0.0408, 0.5122, 0.765], ["Nb", 0.1646, 0.2797, 0.8888], ["O", 0.3014, 0.5018, 0.7224], ["O", 0.3264, 0.0474, 0.8603], ["La", 0.5822, 0.6011, 0.7218], ["La", 0.6414, 0.1701, 0.6535], ["O", 0.8144, 0.0687, 0.7209], ["O", 0.0106, 0.0083, 0.6261], ["O", 0.5538, 0.1091, 0.6997], ["Nb", 0.1689, 0.161, 0.6436], ["O", 0.7942, 0.7746, 0.7366], ["O", 0.3399, 0.8042, 0.6717], ["O", 0.3218, 0.1512, 0.9591], ["O", 0.8021, 0.4512, 0.8434], ["O", 0.1603, 0.8865, 0.9121], ["La", 0.0973, 0.7073, 0.6559], ["O", 0.6147, 0.8377, 0.9151], ["O", 0.5377, 0.3904, 0.8697], ["O", 0.1177, 0.1485, 0.8593], ["O", 0.1568, 0.3214, 0.6226], ["O", 0.2743, 0.5625, 0.9143], ["O", 0.8011, 0.1326, 0.9613], ["O", 0.2344, 0.2918, 0.7962], ["La", 0.0348, 0.8142, 0.7318], ["O", 0.3192, 0.1868, 0.6221], ["O", 0.3641, 0.7951, 0.8776], ["O", 0.995, 0.8056, 0.6842], ["O", 0.6528, 0.8183, 0.626], ["O", 0.0176, 0.2989, 0.8987], ["O", 0.667, 0.1215, 0.9146], ["La", 0.0121, 0.2993, 0.7118], ["O", 0.147, 0.5145, 0.6766], ["O", 0.2871, 0.0018, 0.749], ["La", 0.383, 0.8314, 0.7686], ["La", 0.9204, 0.6561, 0.8142], ["O", 0.0259, 0.5002, 0.6234], ["O", 0.1702, 0.8593, 0.9643], ["O", 0.6235, 0.5979, 0.91], ["Nb", 0.6195, 0.996, 0.7155], ["O", 0.8899, 0.8602, 0.9139], ["O", 0.5432, 0.3259, 0.6688], ["O", 0.6875, 0.6115, 0.6757], ["Nb", 0.7323, 0.5062, 0.8712], ["O", 0.3416, 0.6503, 0.9644], ["O", 0.6865, 0.3634, 0.623], ["La", 0.5386, 0.3532, 0.9281], ["O", 0.3327, 0.3676, 0.9162], ["O", 0.6435, 0.9544, 0.6736], ["O", 0.4318, 0.2155, 0.79], ["La", 0.227, 0.735, 0.9325], ["O", 0.0289, 0.5311, 0.9587], ["La", 0.3489, 0.2518, 0.8363], ["Nb", 0.2372, 0.1044, 0.7747], ["O", 0.6873, 0.8485, 0.9637], ["O", 0.0725, 0.6989, 0.7725], ["O", 0.8162, 0.6541, 0.6271], ["O", 0.0493, 0.0071, 0.7565], ["O", 0.2416, 0.5749, 0.7755], ["O", 0.1641, 0.8478, 0.6225], ["Nb", 0.3115, 0.4793, 0.9454], ["O", 0.8957, 0.4358, 0.7899], ["O", 0.2887, 0.4169, 0.8636], ["O", 0.8282, 0.6962, 0.8602], ["O", 0.2196, 0.1188, 0.6765], ["O", 0.9473, 0.4635, 0.7314], ["Nb", 0.7354, 0.7509, 0.9338], ["O", 0.0592, 0.2274, 0.6682], ["O", 0.1438, 0.1152, 0.9117], ["O", 0.6748, 0.3281, 0.9603], ["La", 0.4043, 0.1993, 0.7097], ["O", 0.7966, 0.67, 0.9609], ["Nb", 0.4881, 0.8021, 0.6483], ["O", 0.8549, 0.2014, 0.6234], ["La", 0.8315, 0.8402, 0.6607], ["O", 0.8119, 0.798, 0.8019], ["O", 0.5044, 0.4933, 0.6237], ["O", 0.5958, 0.0464, 0.7524], ["La", 0.0415, 0.9194, 0.8742], ["O", 0.3538, 0.6833, 0.6225], ["La", 0.8743, 0.338, 0.9311], ["Nb", 0.6346, 0.483, 0.6455], ["O", 0.8747, 0.3163, 0.6726], ["O", 0.5925, 0.8008, 0.7797], ["La", 0.4628, 0.6399, 0.8788], ["O", 0.1558, 0.3415, 0.9631], ["O", 0.1136, 0.7706, 0.8479], ["O", 0.2745, 0.2629, 0.7436], ["O", 0.4787, 0.4904, 0.9621], ["La", 0.651, 0.3287, 0.7711], ["Nb", 0.6169, 0.6611, 0.7986], ["Nb", 0.0036, 0.3419, 0.6448], ["O", 0.2154, 0.7124, 0.7232], ["La", 0.8272, 0.9596, 0.7664], ["O", 0.0108, 0.9928, 0.9637], ["Nb", 0.2703, 0.4094, 0.766], ["Nb", 0.3011, 0.6445, 0.6995], ["O", 0.4834, 0.9561, 0.9604], ["O", 0.468, 0.5307, 0.7699], ["O", 0.513, 0.978, 0.6248], ["O", 0.5339, 0.631, 0.8325], ["O", 0.6843, 0.5272, 0.7943], ["O", 0.1734, 0.0195, 0.808]]}, "definitions": "The barrier for holes is the channel's valence edge less the insulator's, and that for electrons is the insulator's conduction edge less the channel's. By our own rule, the glass's valence edge passes over one filled level for every 20 anions, which in oxides usually puts it 0.2 to 0.7 eV under the highest, and with nitrogen can put it further. Its conduction edge passes over up to as many empty levels that are spread over fewer than ten atoms.", "run_times": ["r²SCAN and HSE06 on the channel's crystal (4 atoms): 11 s on 16 vCPUs (Intel Xeon).", "melt, quench and vibrations of the glass with PET-MAD, 6 runs (96 atoms): 1,830 to 2,358 s each on 4 vCPUs (AMD EPYC).", "r²SCAN relaxation of the glass in the DFT code, 6 runs (96 atoms): 200 to 916 s each on 16 vCPUs (AMD EPYC).", "levels of the glass in the DFT code, once with HSE06 and twice with dielectric-dependent PBE0, 6 runs (96 atoms): 263 to 400 s each on 16 vCPUs (AMD EPYC, Intel Xeon).", "melt and quench of the insulator on the channel with PET-MAD, 10 runs (279 atoms): 1,415 to 2,935 s each on 16 vCPUs (AMD EPYC).", "r²SCAN relaxation of the stack in the DFT code, 10 runs (369 atoms): 418 to 813 s each on 16 vCPUs (AMD EPYC)."]}